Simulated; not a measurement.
{"formula": "MoFe2", "space_group": "Fd-3m", "property": "magnetocrystalline anisotropy and orbital moments", "method": {"name": "r²SCAN with spin–orbit coupling, by second variation with a local stand-in for r²SCAN's exchange–correlation kernel in the spins' response", "program": "dft", "known_error": "We haven't tested its orbital moments against measurements."}, "notes": ["Orbital moments are means over a site's atoms, within atomic spheres, in second variation, and positive where parallel to the atom's spin.", "The finest k-mesh has 512 points, with 55 empty bands and a smearing of 0.1 eV.", "The remaining notes are on the crystal's structure and ground state.", "r²SCAN puts the magnetic metals Cr, Fe and Co too low in energy beside many of their compounds, so one that has been made can seem unstable, most of all where that element is among its competing phases.", "r²SCAN can give a metal moments that are too large, or that the real one lacks, and can choose the wrong order."], "caution": "The crystal's structure or ground state is in some doubt; see the notes after the results.", "structure": {"origin_choice": 2, "cell": {"a": 6.78}, "sites": [["Mo", "8a", 0.125, 0.125, 0.125], ["Fe", "16d", 0.5, 0.5, 0.5]], "relaxed_in": "r²SCAN", "starting_structure": "a calculated one from the Open Quantum Materials Database"}, "values": {"anisotropy_constant_MJ_per_m3": null, "spin_magnetisation_T": 1.57, "orbital_moments_μB": {"spins along a": {"Mo": -0.011, "Fe": 0.041}}}, "ground_state": {"method": "r²SCAN", "program": "dft", "energy_above_hull_meV_per_atom": 149, "magnetic_order": "ferromagnetic"}, "notes_on_the_results": {"notes": ["Spin–orbit coupling is added to the collinear state by second variation. In r²SCAN the spin moments within atomic spheres are Mo 0.15, Fe 2.66 μB.", "The crystal and its order are cubic, so to second order in the coupling no direction is favoured. The fourth-order constant that is left isn't calculated. In a metal it is usually some hundredths of a MJ/m³, but can be much more where an atom has a large orbital moment.", "The remaining notes are on the crystal's structure and ground state.", "Another structure of this formula, one from the Materials Project in space group P6_3/mmc, lies 8 meV per atom below the crystal."]}, "run_times": {"this_property": ["r²SCAN single point with force-theorem magnetic anisotropy (6 atoms, 8×8×8 k-mesh, spin-polarised): 32 s on 4 vCPUs (Intel Xeon)."]}}